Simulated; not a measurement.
{"step": "HCN* → CH* + N*", "face": "C54-TiSi₂(131)", "about": "Part of a network of reactions for the thermal atomic layer deposition of TiSi2 on itself. The slab was cut from the crystal at rev-vdW-DF2's lattice (a = 4.805, b = 8.267, c = 8.541 Å), and is 7.5 Å thick, with its lowest 50% of atoms held and Si and Ti outermost. In rev-vdW-DF2 its surface energy is 10% above that of the lowest face that was tried, (111), at chemical potentials midway between those of the film's equilibria with its two neighbouring solids. In rev-vdW-DF2's tests of this slab with Cl, CO and an adatom, a finer k-mesh than the energies' moved an energy of adsorption by up to 0.01 eV (0.8%), a wider cell (where the site was the same) by 0.008 eV (0.5%), and more held layers by 0.01 eV (0.7%), where the percentages are of those energies' mean size. By rev-vdW-DF2's static energies this ending would take up more Si even at the film's Si-poor limit, so a lone fragment here binds to a face that would probably be partly covered. The film is taken to be this form of the crystal, though it may grow in another, or be amorphous.", "method": "Plane-wave PAW DFT in our DFT code. rev-vdW-DF2 made the structures and vibrations, from starts that learned potentials proposed, and r²SCAN+rVV10, optB88-vdW and RPBE are single points on those structures. optB88-vdW is close kin to rev-vdW-DF2, so their agreement shows little, and RPBE has no dispersion, so it binds large fragments too weakly. A star marks what is adsorbed. Each fragment is alone in its cell on a clean face, where a film that grows is crowded and rough. Energies are electronic, with no zero-point energy unless they say so. The slab is Ti24Si48, with its lowest 36 atoms held, in a cell of 1.11 nm² by 22.5 Å, with a dipole correction. Its k-mesh is 2×2 shifted for structures and 3×3 shifted for energies, which are extrapolated from a Gaussian smearing of 0.2 eV. Each energy had a search for lower electronic states. rev-vdW-DF2's also tested for a magnet, and the other methods have spin only where it found one. Wavenumbers are with the slab held still, so by the reduced mass the stretch of a bond to one of its atoms is too low, by up to about half where that atom is much the lighter. Reactants and products are each at their lowest found, and apart, from runs that aren't among those timed here. Free molecules and solids were relaxed in rev-vdW-DF2 too, in cells and meshes of their own, and each method has one cutoff for them and the slab. Atoms count as bonded within 1.22 times the sum of their covalent radii plus 0.1 Å, and hollows of different stacking aren't told apart.", "search": "The learned potential PET-MAD began 18 scans and 40 guesses with the bonds half made, and refined the lowest, which it also tried at 24 other places. Another learned potential climbed from 32 copies of the lowest tops. DFT tried 1 of the lowest paths, and a lower one may exist. Moves between sites and conformers are taken to be faster than the step. One calculator jumped between all these structures, which is the likely cause of any warning on its trajectory's energy.", "known_errors": ["Against 15 barriers of small molecules on Ru, Rh, Ir and NiAl, derived from measurements (three are those of functionals that match molecular beams, one of them RPBE), the mean absolute error was 0.41 eV (46% of the mean size) in rev-vdW-DF2, 0.50 (55%) in r²SCAN+rVV10, 0.35 (39%) in optB88-vdW and 0.16 (18%) in RPBE. On average rev-vdW-DF2 put the 7 from the gas 0.56 eV (77%) too low, the 5 splittings on the surface 0.29 eV (31%) too low and the 3 recombinations 0.28 eV (22%) too high. In rev-vdW-DF2, 29 differences between them of over 0.2 eV (0.87 on average) were 58% off, and 86% had the right sign. So rev-vdW-DF2 missed our pass mark (0.2 eV and 25%, with differences under 50% off and 85% right in sign). RPBE met it. Trends between faces are barely tested. No measured case had a halogen, a precursor or a large ligand, or was on Mo or a silicide.", "A random 162 steps were searched again on PET-MAD alone, about three times as hard and from another seed. In rev-vdW-DF2 its top was over 0.1 eV lower (about 14% of a typical barrier) in 24, and that much higher in 11. Only 10 of the lower ones were converged saddles that lead to the products, and those were at most 0.5 eV lower.", "As a test of the program alone, VASP made r²SCAN+rVV10 single points on the same structures for 1099 steps of smaller fragments without spin. Its barriers differed from our DFT code's by a mean 0.004 eV (0.6% of their mean size), and by at most 0.03."], "outcome": "The top is a saddle that was converged on DFT's forces, with a negative curvature along its mode. DFT relaxations from its two sides gave the structures before and after it. Those could stop at 0.05 eV/Å, so either may be a shelf and no true minimum.", "top_above_the_reactants_eV": {"rev-vdW-DF2": 0.65, "r²SCAN+rVV10": 0.55, "optB88-vdW": 0.7, "RPBE": 0.68, "range": "0.15 eV, 23% of their mean size (0.15 eV without RPBE)"}, "top_above_the_free_molecule_eV": {"rev-vdW-DF2": -1.44, "r²SCAN+rVV10": -1.65, "optB88-vdW": -1.42, "RPBE": -0.64, "range": "1.01 eV, 78% of their mean size (0.23 eV without RPBE)", "signs": "agree"}, "reaction_energy_eV": {"rev-vdW-DF2": -1.11, "r²SCAN+rVV10": -1.36, "optB88-vdW": -1.16, "RPBE": -1.06, "range": "0.30 eV, 26% of their mean size (0.25 eV without RPBE)", "signs": "agree"}, "rates": {"about": "By transition-state theory, at kT/h over the highest in free energy of the top and the two sides, with no tunnelling, diffusion or count of equivalent paths. Where two fragments meet, a constant is per site, and is to be multiplied by both coverages. The adsorbate's atoms vibrate harmonically on a rigid slab, with imaginary modes and those under 50 cm⁻¹ raised to that, which understates the entropy of what is loosely bound.", "°C": [200, 300, 400], "forward": {"rev-vdW-DF2_zero_point_change_to_the_top_eV": -0.06, "rev-vdW-DF2_prefactor_over_the_top_at_300_°C_per_s": "6.7e+12", "log10_rate_constant_per_s": {"rev-vdW-DF2": [6.5, 7.6, 8.5], "r²SCAN+rVV10": [7.5, 8.5, 9.2], "optB88-vdW": [6.0, 7.2, 8.1], "RPBE": [6.2, 7.4, 8.2], "range": [1.5, 1.3, 1.1], "range_without_RPBE": [1.5, 1.3, 1.1]}}, "backward": {"rev-vdW-DF2_zero_point_change_to_the_top_eV": -0.03, "rev-vdW-DF2_prefactor_over_the_top_at_300_°C_per_s": "8.5e+12", "log10_rate_constant_per_s": {"rev-vdW-DF2": [-5.6, -2.3, 0.0], "r²SCAN+rVV10": [-7.2, -3.6, -1.1], "optB88-vdW": [-6.6, -3.1, -0.7], "RPBE": [-5.4, -2.1, 0.1], "range": [1.8, 1.5, 1.2], "range_without_RPBE": [1.6, 1.3, 1.1]}}, "from_the_gas": {"about": "Of an ideal gas that is trapped at every collision, and then either leaves or takes this step, on 15 sites a nm².", "collisions_per_site_and_s_at_10_Pa": [16000.0, 14000.0, 13000.0], "log10_chance_per_collision": {"rev-vdW-DF2": [0.0, 0.0, 0.0], "r²SCAN+rVV10": [0.0, 0.0, 0.0], "optB88-vdW": [0.0, 0.0, 0.0], "RPBE": [0.0, 0.0, -0.1], "range": [0.0, 0.0, 0.1], "range_without_RPBE": [0.0, 0.0, 0.0]}}}, "in_rev-vdW-DF2": {"apart": {"HCN*": "C to 1 Si and 1 Ti; N to 2 Ti", "CH*": "C to 2 Si and 2 Ti", "N*": "N to 1 Si and 2 Ti"}, "along_the_path": {"before": {"eV_against_the_top_on_the_structures_mesh": -0.3, "parting_C1–N3_Å": 1.48, "bonded": "C to 2 Si and 2 Ti; N to 1 Si and 2 Ti"}, "top": {"eV_against_the_top_on_the_structures_mesh": 0.0, "parting_C1–N3_Å": 1.9, "bonded": "C to 2 Si and 2 Ti; N to 1 Si and 2 Ti"}, "after": {"eV_against_the_top_on_the_structures_mesh": -1.37, "parting_C1–N3_Å": 3.0, "bonded": "C to 2 Si and 2 Ti; N to 1 Si and 2 Ti"}}, "at_the_top": {"bonds_to_the_slab_Å": {"C1–Si(s)": [1.87, 1.99], "C1–Ti(s)": [2.39, 2.43], "N3–Si(s)": [1.8], "N3–Ti(s)": [1.98, 2.04]}, "own_bonds_Å": {"C1–H2": 1.1}, "bader_charge_e": -2.71, "bader_charges_e": {"C1": -1.31, "H2": 0.07, "N3": -1.47}, "work_function_eV": {"clean": 4.38, "with_it": 4.32}, "d_band_centre_of_the_bonded_atoms_when_clean_eV": 1.14, "largest_move_of_a_slab_atom_Å": 0.71, "wavenumbers_cm-1": "441i 309 408 464 514 568 799 986 3034", "structure_Å": "C1 0.00 0.00 0.59; H2 0.04 0.31 1.64; N3 -1.03 -1.58 0.78; Si(s) -0.30 1.24 -0.78; Ti(s) 2.12 0.06 -0.59; Ti(s) -2.29 -0.29 -0.04; Si(s) 0.65 -1.84 0.17; Ti(s) -1.46 -3.07 -0.54"}}, "notes": ["No barrier was sought between the gas and its adsorbed state."], "notes_on_the_results": {"doubts": ["HCN* moves an atom of the slab by 0.87 Å, so it doesn't simply lie on the face as that was cut."]}, "run_times": ["a search for a fragment's poses with the learned potential PET-MAD (75 atoms): 154 s on 16 vCPUs (AMD EPYC).", "a search for a step's saddles with the learned potential PET-MAD (75 atoms): 532 s on 16 vCPUs (Intel Xeon).", "rev-vdW-DF2 search for a saddle and its ends in our DFT code, with the learned potential PET-MAD choosing the steps (75 atoms): 524 s on 16 vCPUs (Intel Xeon).", "rev-vdW-DF2 relaxation of a slab in our DFT code (72 atoms): 31 s on 16 vCPUs (AMD EPYC).", "rev-vdW-DF2 single point on a slab in our DFT code, with a search for lower electronic states, 3 runs (72 to 75 atoms): 17 to 282 s each on 16 vCPUs (AMD EPYC, Intel Xeon).", "r²SCAN+rVV10 single point on a slab in our DFT code, with a search for lower electronic states, 2 runs (72 to 75 atoms): 97 to 121 s each on 16 vCPUs (AMD EPYC, Intel Xeon).", "optB88-vdW single point on a slab in our DFT code, with a search for lower electronic states, 2 runs (72 to 75 atoms): 41 to 75 s each on 16 vCPUs (AMD EPYC, Intel Xeon).", "RPBE single point on a slab in our DFT code, with a search for lower electronic states, 2 runs (72 to 75 atoms): 21 to 38 s each on 16 vCPUs (AMD EPYC, Intel Xeon).", "searches for saddles and their ends with a learned potential, and not DFT (75 atoms): 16 s on one shared H100.", "rev-vdW-DF2 force constants of an adsorbate by finite differences in our DFT code (75 atoms): 193 s on 16 vCPUs (AMD EPYC)."]}